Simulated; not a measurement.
{"formula": "Co3Zn2Ge2", "space_group": "R-3m", "property": "relaxed structure and formation energy", "method": {"name": "r²SCAN", "program": "dft", "known_error": "On magnetic metals in our tests, it missed measured formation enthalpies by 0.08 eV per atom and volumes by 2% on average. Its competing phases and elements may have used any of our builds. Put on one zero, their energies agreed within 0.13 meV per atom in nine of ten, but about one magnetic run in fifty ended in another state."}, "notes": ["A learned potential took the relaxation's first steps, and DFT finished it. No distortion of lower symmetry was looked for, except any that an order of spins or orbitals brings, so the crystal may be unstable against one.", "The hull is built from a list of measured and predicted phases of these elements, in the same method. Most of those were relaxed by a learned potential and then loosely by DFT, which in a few left the potential's cell as it was.", "In our tests the cohesive energies of 22 transition metals missed by 0.4 eV per atom on average, and a compound carries its elements' errors in proportion.", "The states at the Fermi level are averaged over about 0.1 eV.", "A label such as Co1 counts that element's sites, in the structure's order.", "The formation energy is relative to ferromagnetic fcc Co (lower in r²SCAN than its usual form), hcp Zn and diamond Ge.", "Our list of phases has no other structure of this formula, so none was compared.", "r²SCAN puts the magnetic metals Cr, Fe and Co too low in energy beside many of their compounds, so one that has been made can seem unstable, most of all where that element is among its competing phases. In our tests, the formation energies of CoSb, Co₂P, Zr₂Co, HfCo₂, FeGe, FeSi and Cr₃Si lay about 0.1 to 0.2 eV per atom above measured ones, but those of Pt's alloys with Cr or Fe (CrPt₃, FePt, FePt₃ and Fe₃Pt) lay about as far below."], "caution": "Some of these results are doubtful; see the notes after them.", "values": {"formation_energy_eV_per_atom": -0.016, "energy_above_hull_meV_per_atom": 73, "cohesive_energy_eV_per_atom": 3.57, "band_gap_eV": 0.0, "states_at_fermi_level_per_eV_per_atom": 0.61, "unenhanced_sommerfeld_coefficient_mJ_per_K2_per_mol_of_atoms": 1.45, "density_g_per_cm3": 8.5, "volume_Å3_per_atom": 12.63, "magnetic_order": "antiferromagnetic", "kind_of_order_is_decided_in_this_method": false, "net_moment_μB_per_formula_unit": 0.0, "dimensions_of_bonding": 3, "is_polar": false, "nearest_neighbours_Å": {"Co–Ge": 2.31, "Co–Zn": 2.5}, "neighbours": {"Co1": "6 Ge at 2.53 Å, 2 Zn at 2.60 Å and 6 Co at 2.67 Å", "Co2": "4 Ge (3 at 2.31 and 1 at 2.44 Å), 4 Zn (1 at 2.50 and 3 at 2.60 Å) and 3 Co at 2.67 Å", "Zn": "5 Co (1 at 2.50 and 4 at 2.60 Å), 3 Zn at 2.62 Å and 3 Ge at 2.76 Å", "Ge": "7 Co (3 at 2.31, 1 at 2.44 and 3 at 2.53 Å) and 3 Zn at 2.76 Å"}, "shortest_distances_of_other_pairs_Å": {"Ge–Ge": 3.14}, "lowest_mixture_of_other_formulas": [{"formula": "CoGe", "space_group": "Pnma", "share_of_atoms": 0.571, "formation_energy_eV_per_atom": -0.104, "structure_is_by_analogy": true}, {"formula": "Co2Zn3", "space_group": "P4_132", "share_of_atoms": 0.312, "formation_energy_eV_per_atom": -0.069, "structure_is_from": "our own calculations"}, {"formula": "Co2Zn11", "space_group": "I-43m", "share_of_atoms": 0.116, "formation_energy_eV_per_atom": -0.065, "structure_is_from": "the Materials Project"}], "energy_above_that_mixture_meV_per_atom": 73}, "structure": {"cell": {"a": 3.974, "c": 19.402}, "sites": [["Co", "3a", 0, 0, 0], ["Co", "6c", 0, 0, 0.263], ["Zn", "6c", 0, 0, 0.1339], ["Ge", "6c", 0, 0, 0.3885]], "relaxed_in": "r²SCAN", "before_relaxation": {"source": "a calculated one from the Alexandria database", "space_group": "R-3m", "cell": {"a": 4.016, "c": 19.666}, "sites": [["Co", "3a", 0, 0, 0], ["Co", "6c", 0, 0, 0.2628], ["Zn", "6c", 0, 0, 0.134], ["Ge", "6c", 0, 0, 0.3879]]}}, "notes_on_the_results": {"notes": ["The relaxed crystal is itself among the listed phases, one from Alexandria.", "The magnetic order is undecided, since the lowest states are too close to rank with confidence. DFT often gives a metal weak moments that the real one lacks, so this one's may not be real."]}, "run_times": {"relaxation_and_ground_state": ["The learned potential PET-OMat, first guess at the structure, which DFT may not use (7 atoms): 8 s on 4 vCPUs (Intel Xeon).", "r²SCAN single point, 5 runs: from 7 s (7 atoms, 108 k-points, spin-polarised) to 20 s (14 atoms, 196 k-points, spin-polarised, light settings) on 4 vCPUs (AMD EPYC), summing to 54 s.", "r²SCAN single point, 8 runs (spin-polarised): from 11 s (7 atoms, 1,323 k-points) to 57 s (28 atoms, 128 k-points, light settings) on 16 vCPUs (AMD EPYC), summing to 3.5 min.", "r²SCAN relaxation, 3 runs (spin-polarised): from 13 s (7 atoms, 500 k-points, 6 steps) to 68 s (14 atoms, 800 k-points, 5 steps) on 16 vCPUs (AMD EPYC), summing to 95 s.", "r²SCAN single point with band energies (14 atoms, 800 k-points, bands at 366 k-points, spin-polarised): 71 s on 16 vCPUs (AMD EPYC).", "Together these used 1.7 vCPU-hours."]}}